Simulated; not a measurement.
{"material": "Al0.67Sc0.33N with Ga on 8.33% of the cation sites, stress-free", "series": ["Wurtzites with 4 Ga on cation sites, in a cell of 48 formula units, stress-free: the host changes", "Al0.67Sc0.33N with 4 X on cation sites, in a cell of 48 formula units, stress-free: the element X changes", "Al0.67Sc0.33N with n Ga on cation sites, in a cell of 48 formula units, stress-free: the number n changes"], "method": "Plane-wave PAW DFT in our DFT code, with static nuclei, in a neutral periodic cell of 48 formula units, Al28Sc16Ga4N48. Structures were searched with the learned potential PET-MAD, which also proposed the steps, and relaxed on r²SCAN+rVV10's forces at the k-point (¼, ¼, ¼). Values in r²SCAN, PBEsol and LDA are each relaxed again in that functional, on its own lattice, and HSE06's are single points on the r²SCAN+rVV10 structures. Energies, gaps and charges are taken on four k-points that include Γ, after a search for lower electronic states, which also tries spin in the main method, and in the others if the gap is narrow. A gap is between the last filled and the first empty level there, a defect's included. The smooth cutoff is centred at 570 eV, or 510 eV in HSE06. The cell's size and c/a are free, and it keeps its hexagonal or cubic shape. The cations are in one fixed quasi-random arrangement. Coordinations are Hoppe's effective ones, with their weighted bond lengths. The layered structure is the wurtzite's own cell, relaxed with each column's mean buckling held at zero, so it needn't be a minimum. Rock salt and zinc blende have a quasi-random arrangement of their own. Two cells' levels are lined up by the mean electrostatic potential at their N atoms. There is no vibrational, surface or interface energy.", "known_errors": ["The checks against measurements give mean differences, for r²SCAN+rVV10 unless another method is named. Our marks were set beforehand. A value's is in brackets, and changes between compositions or stresses have to be within 50% of their size, with 80% going the right way.", "The lattice constant a, against AlScN and GaScN films: 0.8% off on 13 values (mark 1%); the changes are 31% off; 9 of 9 go the right way. This met our marks.", "The ratio c/a, against AlScN, AlBN, GaScN and ZnMgO films: 0.9% off on 20 values (mark 1.5%); the changes are 33% off; 12 of 12 go the right way. This met our marks.", "The HSE06 gap, against AlScN, AlBN, AlYN and ZnMgO films: 12% off on 13 values (mark 10%); the changes are 39% off; 7 of 8 go the right way. This missed our marks.", "The dopant's share past which rock salt is lower than wurtzite, against where it first appears in films: 33% off on 4 values (mark 25%). This missed our marks. It's 49% against 35 to 40% in AlScN, 37% against 58% in ZnMgO, and 19% against 30% in AlCrN.", "Other dopants weren't checked, nor the effects of vacancies or strain.", "VASP's r²SCAN+rVV10 differs by 1% on 7 energies (of 339 meV per formula unit on average).", "In undoped crystals, on 33 energies (of 350 meV per formula unit on average), the differences from the RPA are 3% for r²SCAN+rVV10, 5% for r²SCAN, 9% for PBEsol, 6% for LDA and 4% for HSE06.", "A doped cell's stress-free phases are searched twice, the second time harder. So a lower form may remain.", "Another quasi-random arrangement of the dopants changed 36 energies between phases by 5% on average, and 27 meV per formula unit at most."], "energy_over_the_wurtzite_phase_meV_per_formula_unit": {"layered hexagonal (held flat)": {"r²SCAN+rVV10": 94.4, "r²SCAN": 105.3, "PBEsol": 61.1, "LDA": 52.5, "HSE06": 94.3, "methods_agree_on_the_sign": "yes"}, "rock salt": {"r²SCAN+rVV10": 140.2, "r²SCAN": 187.0, "PBEsol": 70.3, "LDA": 48.9, "HSE06": 153.6, "methods_agree_on_the_sign": "yes"}, "zinc blende": {"r²SCAN+rVV10": 96.3, "r²SCAN": 94.9, "PBEsol": 91.1, "LDA": 94.6, "HSE06": 99.7, "methods_agree_on_the_sign": "yes"}}, "lowest_of_these": {"r²SCAN+rVV10": "wurtzite", "r²SCAN": "wurtzite", "PBEsol": "wurtzite", "LDA": "wurtzite", "HSE06": "wurtzite"}, "changes": {"from": "AlN with Sc on 33.3% of the cation sites, stress-free", "the layered hexagonal (held flat) phase's energy over the wurtzite phase's, in meV per formula unit": {"r²SCAN+rVV10": 18.8, "r²SCAN": 19.0, "PBEsol": 20.4, "LDA": 21.5, "HSE06": 20.2, "methods_agree_on_the_sign": "yes"}, "the rock salt phase's energy over the wurtzite phase's, in meV per formula unit": {"r²SCAN+rVV10": 38.3, "r²SCAN": 39.6, "PBEsol": 43.9, "LDA": 45.6, "HSE06": 44.6, "methods_agree_on_the_sign": "yes"}, "the zinc blende phase's energy over the wurtzite phase's, in meV per formula unit": {"r²SCAN+rVV10": -7.3, "r²SCAN": -7.2, "PBEsol": -7.8, "LDA": -8.6, "HSE06": -7.2, "methods_agree_on_the_sign": "yes"}, "the wurtzite phase's gap, in eV": {"r²SCAN+rVV10": 0.01, "r²SCAN": 0.01, "PBEsol": 0.03, "LDA": 0.03, "HSE06": 0.0, "methods_agree_on_the_sign": "too close to tell"}, "the wurtzite phase's last filled and first empty levels, in eV": {"HSE06": [0.08, 0.09]}}, "phases": {"wurtzite": {"search": "PET-MAD relaxed 51 starts, of which 51 kept this phase, and r²SCAN+rVV10 refined 2.", "r²SCAN+rVV10": {"a_A": 3.266, "c_A": 5.021, "c_over_a": 1.537, "mean_u": 0.3938, "least_and_most_buckling_of_a_column_A": [0.35, 0.63], "volume_per_cation_site_A3": 23.19, "by_element": {"Al": {"coordination": 4.0, "bond_A": 1.907, "bader_charge_e": 2.49}, "Sc": {"coordination": 4.0, "bond_A": 2.074, "bader_charge_e": 1.88}, "Ga": {"coordination": 4.0, "bond_A": 1.959, "bader_charge_e": 1.63}, "N": {"coordination": 3.8, "bond_A": 1.951, "bader_charge_e": -2.22}}}, "r²SCAN": {"a_A": 3.268, "c_A": 5.039}, "PBEsol": {"a_A": 3.271, "c_A": 5.007}, "LDA": {"a_A": 3.248, "c_A": 4.951}, "gap_eV": {"r²SCAN+rVV10": 3.71, "r²SCAN": 3.76, "PBEsol": 3.22, "LDA": 3.17, "HSE06": 4.58}}, "layered hexagonal (held flat)": {"r²SCAN+rVV10": {"a_A": 3.432, "c_A": 4.311, "c_over_a": 1.256, "mean_u": 0.5, "least_and_most_buckling_of_a_column_A": [0.0, 0.0], "volume_per_cation_site_A3": 21.99, "by_element": {"Al": {"coordination": 4.5, "bond_A": 1.975, "bader_charge_e": 2.51}, "Sc": {"coordination": 4.8, "bond_A": 2.111, "bader_charge_e": 1.88}, "Ga": {"coordination": 4.4, "bond_A": 2.013, "bader_charge_e": 1.67}, "N": {"coordination": 4.5, "bond_A": 2.017, "bader_charge_e": -2.23}}}, "r²SCAN": {"a_A": 3.437, "c_A": 4.319}, "PBEsol": {"a_A": 3.437, "c_A": 4.299}, "LDA": {"a_A": 3.411, "c_A": 4.258}, "gap_eV": {"r²SCAN+rVV10": 1.99, "r²SCAN": 2.01, "PBEsol": 1.59, "LDA": 1.54, "HSE06": 2.83}, "last_filled_and_first_empty_levels'_shifts_from_the_wurtzite_phase_eV": {"HSE06": [1.28, -0.48]}}, "rock salt": {"search": "PET-MAD relaxed 51 starts, of which 51 kept this phase, and r²SCAN+rVV10 refined 2.", "r²SCAN+rVV10": {"a_A": 4.226, "volume_per_cation_site_A3": 18.87, "by_element": {"Al": {"coordination": 5.9, "bond_A": 2.071, "bader_charge_e": 2.52}, "Sc": {"coordination": 5.9, "bond_A": 2.165, "bader_charge_e": 1.9}, "Ga": {"coordination": 5.8, "bond_A": 2.108, "bader_charge_e": 1.72}, "N": {"coordination": 5.8, "bond_A": 2.101, "bader_charge_e": -2.25}}}, "r²SCAN": {"a_A": 4.232}, "PBEsol": {"a_A": 4.225}, "LDA": {"a_A": 4.189}, "gap_eV": {"r²SCAN+rVV10": 1.82, "r²SCAN": 1.84, "PBEsol": 1.34, "LDA": 1.27, "HSE06": 2.62}, "last_filled_and_first_empty_levels'_shifts_from_the_wurtzite_phase_eV": {"HSE06": [1.06, -0.9]}}, "zinc blende": {"search": "PET-MAD relaxed 51 starts, of which 51 kept this phase, and r²SCAN+rVV10 refined 2.", "r²SCAN+rVV10": {"a_A": 4.541, "volume_per_cation_site_A3": 23.41, "by_element": {"Al": {"coordination": 4.0, "bond_A": 1.91, "bader_charge_e": 2.48}, "Sc": {"coordination": 4.0, "bond_A": 2.073, "bader_charge_e": 1.87}, "Ga": {"coordination": 4.0, "bond_A": 1.963, "bader_charge_e": 1.6}, "N": {"coordination": 3.8, "bond_A": 1.954, "bader_charge_e": -2.2}}}, "r²SCAN": {"a_A": 4.548}, "PBEsol": {"a_A": 4.542}, "LDA": {"a_A": 4.505}, "gap_eV": {"r²SCAN+rVV10": 3.3, "r²SCAN": 3.33, "PBEsol": 2.83, "LDA": 2.83, "HSE06": 4.07}, "last_filled_and_first_empty_levels'_shifts_from_the_wurtzite_phase_eV": {"HSE06": [-0.16, -0.67]}}}, "r²SCAN+rVV10_structure_of_the_wurtzite_phase": {"cell_A": [[9.798, 0.0, 0.0], [0.0, 11.314, 0.0], [0.0, 0.0, 10.042]], "fractional_positions": {"Al": "0.9989 0.0095 0.0011; 0.1659 0.2428 0.0027; 0.9974 0.1599 0.2521; 0.9934 0.0068 0.5040; 0.1534 0.2528 0.5008; 0.9946 0.1679 0.7526; 0.1577 0.9258 0.2565; 0.9910 0.4951 0.5092; 0.9950 0.6705 0.7449; 0.1596 0.9212 0.7503; 0.3328 0.1682 0.2618; 0.5058 0.4073 0.2609; 0.5103 0.2478 0.4999; 0.3392 0.4959 0.0099; 0.5018 0.7481 0.9986; 0.5096 0.9199 0.2586; 0.5129 0.7511 0.5055; 0.5051 0.9126 0.7459; 0.8331 0.2438 0.0011; 0.6696 0.1609 0.2584; 0.6738 0.9983 0.5043; 0.8326 0.2479 0.5034; 0.6736 0.1630 0.7474; 0.8365 0.9223 0.2581; 0.6762 0.5016 0.5042; 0.8293 0.7520 0.5075; 0.6724 0.6697 0.7504; 0.8386 0.9220 0.7468", "Sc": "0.1604 0.4103 0.2387; 0.9974 0.4972 0.9826; 0.1602 0.7555 0.9997; 0.1589 0.7543 0.4926; 0.3334 0.9982 0.0041; 0.5016 0.2521 0.0015; 0.3364 0.9986 0.4853; 0.3298 0.1641 0.7353; 0.5060 0.4170 0.7395; 0.3391 0.6723 0.2412; 0.3315 0.4950 0.4866; 0.3342 0.6692 0.7484; 0.6696 0.9993 0.9950; 0.8311 0.4110 0.2468; 0.8331 0.7567 0.9913; 0.6693 0.6693 0.2481", "Ga": "0.1637 0.4124 0.7553; 0.9932 0.6721 0.2589; 0.8304 0.4117 0.7514; 0.6605 0.4988 0.0008", "N": "0.9971 0.0018 0.1926; 0.1649 0.2297 0.1928; 0.9938 0.1671 0.4422; 0.1446 0.4122 0.4449; 0.9993 0.0066 0.6924; 0.1469 0.2521 0.6892; 0.9994 0.1717 0.9432; 0.1817 0.4066 0.9584; 0.9945 0.5135 0.1873; 0.1575 0.7630 0.2125; 0.9814 0.6573 0.4553; 0.1479 0.9297 0.4420; 0.9978 0.5025 0.7036; 0.1534 0.7585 0.7032; 0.9978 0.6680 0.9298; 0.1540 0.9294 0.9397; 0.3366 0.0009 0.2238; 0.5023 0.2433 0.2127; 0.3307 0.1848 0.4547; 0.5200 0.4105 0.4523; 0.3336 0.9832 0.6959; 0.5158 0.2402 0.6887; 0.3255 0.1690 0.9424; 0.4949 0.4244 0.9444; 0.3469 0.4886 0.2058; 0.5060 0.7684 0.1852; 0.3481 0.6765 0.4521; 0.5213 0.9101 0.4460; 0.3222 0.4952 0.6913; 0.5165 0.7527 0.6927; 0.3396 0.6595 0.9658; 0.5000 0.9033 0.9334; 0.6701 0.0009 0.2051; 0.8330 0.2329 0.1907; 0.6715 0.1619 0.4479; 0.8323 0.4119 0.4558; 0.6704 0.9989 0.6964; 0.8335 0.2449 0.6922; 0.6762 0.1706 0.9347; 0.8191 0.4042 0.9486; 0.6538 0.4925 0.1951; 0.8403 0.7651 0.1983; 0.6712 0.6657 0.4544; 0.8362 0.9173 0.4502; 0.6809 0.5113 0.6915; 0.8333 0.7562 0.6995; 0.6573 0.6631 0.9416; 0.8482 0.9293 0.9332"}}, "run_times": ["one phase's search with PET-MAD, and its r²SCAN+rVV10 relaxations in our DFT code, 6 runs (96 atoms): 106 to 230 s each on 8 vCPUs (AMD EPYC).", "one route's r²SCAN+rVV10 relaxations and elastic bands in our DFT code, with starts and steps from PET-MAD (96 atoms): 866 s on 8 vCPUs (AMD EPYC).", "r²SCAN+rVV10 single points in our DFT code, with a search for lower electronic states and Bader charges (96 atoms): 432 s on 16 vCPUs (AMD EPYC).", "the phases, bands and saddle relaxed again in r²SCAN, in our DFT code, with steps from PET-MAD (96 atoms): 643 s on 8 vCPUs (AMD EPYC).", "r²SCAN single points in our DFT code, with a search for lower electronic states (96 atoms): 208 s on 16 vCPUs (AMD EPYC).", "the phases, bands and saddle relaxed again in PBEsol, in our DFT code, with steps from PET-MAD (96 atoms): 473 s on 8 vCPUs (AMD EPYC).", "PBEsol single points in our DFT code, with a search for lower electronic states (96 atoms): 59 s on 16 vCPUs (AMD EPYC).", "the phases, bands and saddle relaxed again in LDA, in our DFT code, with steps from PET-MAD (96 atoms): 503 s on 8 vCPUs (AMD EPYC).", "LDA single points in our DFT code, with a search for lower electronic states (96 atoms): 47 s on 16 vCPUs (AMD EPYC).", "HSE06 single points in our DFT code, with a search for lower electronic states (96 atoms): 55 s on one H200."]}